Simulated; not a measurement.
{"formula": "Sr2YbTaO6", "space_group": "P2_1/c", "property": "a calculation that gave no result", "of": {"calculation": "the vibrations' shifts with pressure"}, "method": {"name": "the vibrations' shifts with pressure, for the crystal as relaxed in r²SCAN", "program": "dft"}, "notes": ["The remaining notes are on the crystal's structure and ground state.", "r²SCAN binds trivalent Yb too weakly, by about 0.6 eV for each Yb atom beyond its usual error, and divalent YbCl₂ by 0.4, in our tests against measurement. It also puts Yb's filled 4f levels too high, which narrows the gap of a compound of divalent Yb or closes it.", "Beside the open 4f shell of trivalent Ce, Eu or Yb, the gap in r²SCAN usually opens at the 4f levels, and was 4 to 8 times too narrow in our tests on five oxides.", "With spin–orbit coupling a gap in r²SCAN is usually too narrow, so it needn't be nearer the real one than the gap without.", "r²SCAN can choose the wrong magnetic order, or give one to a crystal that really has none."], "caution": "Some of these results are doubtful; see the notes after them.", "structure": {"cell": {"a": 5.789, "b": 5.831, "c": 10.049, "beta": 125.38}, "sites": [["Sr", "4e", 0.2427, 0.0326, 0.7499], ["Yb", "2a", 0, 0, 0], ["Ta", "2d", 0.5, 0, 0.5], ["O", "4e", 0.1897, 0.2025, 0.4618], ["O", "4e", 0.258, 0.7266, 0.4575], ["O", "4e", 0.3393, 0.0215, 0.2633]], "relaxed_in": "r²SCAN", "starting_structure": "a calculated one from the Materials Project"}, "ground_state": {"method": "r²SCAN", "program": "dft", "energy_above_hull_meV_per_atom": 0, "magnetic_order": "antiferromagnetic", "kind_of_order_is_decided_in_this_method": false}, "notes_on_the_results": {"notes": ["No shifts with pressure are given, since the cell's shape doesn't follow smoothly.", "The remaining notes are on the crystal's structure and ground state.", "Learned potentials relaxed some other structures of this formula and put them higher, and DFT didn't calculate them, so one may still be lower.", "The magnetic order is undecided, since the states that were compared may fill their orbitals differently.", "The ground state's band edges weren't searched for again with spin–orbit coupling, so its gap with that may be too wide."]}, "run_times": {"this_calculation": ["r²SCAN relaxation in a fixed cell, 4 runs (40 atoms, 80 k-points, spin-polarised): from 13 min (3 steps) to 21 min (6 steps) on 16 vCPUs (AMD EPYC), summing to 67 min.", "r²SCAN relaxation in a fixed cell, 5 runs (40 atoms, 80 k-points, spin-polarised): from 13 min (6 steps) to 26 min (8 steps) on 32 vCPUs (AMD EPYC), summing to 93 min.", "r²SCAN relaxation in a fixed cell, with its SCF unconverged, 5 runs (40 atoms, 80 k-points, spin-polarised): 7.3 to 10 min each on 16 vCPUs (AMD EPYC), summing to 43 min.", "Together these used 79 vCPU-hours."]}}